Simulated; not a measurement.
{"formula": "Ba2In3PaTe6", "space_group": "C2/m", "property": "Bader charges", "method": {"name": "r²SCAN+rVV10, with Bader's analysis of the density", "program": "our DFT code", "known_error": "In our tests on over 100 crystals, our DFT code's and VASP's mean charges of an element differed by 0.01 e in the median, and by about 0.3 e at most, in perchlorates, where our DFT code's match a calculation with all the electrons."}, "notes": ["A Bader charge is not an oxidation state: in a salt it's usually smaller, and in an alloy it also counts how the atoms share the space.", "Our own script averages the atoms' charges, and gives any maximum of the density on a bond between two like atoms of a non-metal or metalloid to those atoms.", "The values leave out spin–orbit coupling.", "The remaining notes are on the crystal's structure and ground state.", "Few compounds of Pa have been made, so a missing competing phase is likelier than usual.", "Without spin–orbit coupling, a narrow gap in r²SCAN+rVV10 of a compound of Sb, Te, Hg or Tl can be too wide as well as too narrow.", "With spin–orbit coupling a gap in r²SCAN+rVV10 is usually too narrow, so it needn't be nearer the real one than the gap without."], "values": {"mean_charges_e": {"Ba": 1.4, "In": 0.53, "Pa": 1.86, "Te": -1.04}, "mean_basin_volumes_Å3": {"Ba": 29.5, "In": 32.0, "Pa": 22.8, "Te": 46.6}}, "structure": {"cell": {"a": 8.293, "b": 14.218, "c": 8.212, "beta": 109.07}, "sites": [["Ba", "4g", 0, 0.1661, 0], ["In", "2c", 0, 0, 0.5], ["In", "4h", 0, 0.335, 0.5], ["Pa", "2b", 0, 0.5, 0], ["Te", "4i", 0.2883, 0, 0.2438], ["Te", "8j", 0.2237, 0.3545, 0.233]], "relaxed_in": "r²SCAN+rVV10", "starting_structure": "a calculated one from the Alexandria database"}, "ground_state": {"method": "r²SCAN+rVV10", "program": "our DFT code", "energy_above_hull_meV_per_atom": 88, "magnetic_order": "none"}, "run_times": {"this_property": ["Our DFT code, r²SCAN+rVV10 single point with Bader charges (12 atoms, 100 k-points): 28 s on 16 vCPUs (Intel Xeon)."]}}